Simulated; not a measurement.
{"formula": "AgCuGa2O4", "space_group": "P-6m2", "property": "self-trapping of a carrier as a small polaron", "of": {"carrier": "hole"}, "method": {"name": "r²SCAN supercell at one k-point, searched from several distortions in PBEsol, with the carrier's self-interaction avoided by taking its energy from an orbital of the distorted, neutral cell and its forces from a run with a twentieth of it", "program": "VASP 6.6.1, with our DFT code for the permittivities", "known_error": "In 34 cases in oxides and halides, of which only three were free holes, it agreed with measurement on whether a carrier traps itself."}, "notes": ["A starting distortion around a single atom was calculated for Cu and O, and for no other element.", "Only a few of the crystal's bonds and sites were distorted, so a trap elsewhere isn't ruled out.", "The remaining notes are on the crystal's structure and ground state.", "r²SCAN binds monovalent Cu in oxides too weakly against divalent Cu and the metal, by about 0.1 eV for each Cu atom in our test against measurement. So it makes Cu₂O unstable against CuO and Cu, though the real one is stable.", "r²SCAN puts Cu's and Ag's filled d levels too high, so such a compound's gap is typically 0.8 to 1.5 eV too narrow, and can close."], "structure": {"cell": {"a": 2.976, "c": 11.924}, "sites": [["Ag", "1a", 0, 0, 0], ["Cu", "1d", "1/3", "2/3", 0.5], ["Ga", "2i", "2/3", "1/3", 0.2605], ["O", "2g", 0, 0, 0.1763], ["O", "2h", "1/3", "2/3", 0.3449]], "relaxed_in": "r²SCAN", "starting_structure": "a calculated one from the Open Quantum Materials Database"}, "values": {"trapping_energy_eV": 0.0}, "ground_state": {"method": "r²SCAN", "program": "our DFT code", "energy_above_hull_meV_per_atom": 31, "magnetic_order": "none"}, "notes_on_the_results": {"notes": ["The supercell has 96 atoms, and its images lie 10.3 Å apart. In that cell, at one mean-value k-point, away from Γ, VASP relaxed six starting distortions with PBEsol, in which none bound the hole, and then the likeliest of them with r²SCAN. In r²SCAN, at that k-point, the undistorted cell's highest filled orbital is 89% on Cu and 11% on O, counting only what lies within spheres about the atoms.", "No self-trapped hole was found. From the likeliest starting structure it spread too far to count as localised in both functionals, even when the forces that it exerts on the atoms were artificially increased. So the trapping energy is given as 0. A large polaron, wider than the cell, isn't ruled out."]}, "run_times": {"this_property": ["Our DFT code, r²SCAN single point (8 atoms, 128 k-points): 8 s on 4 vCPUs (AMD EPYC).", "Our DFT code, r²SCAN DFPT Γ-point phonons, permittivity and Born charges with their ground state (8 atoms, 363 k-points, further k-points of its own for the field's response): 34 s on 16 vCPUs (AMD EPYC)."]}}